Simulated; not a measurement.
{"formula": "Al6Ge5", "space_group": "R-3c", "property": "point defect", "of": {"defect": "interstitial H"}, "method": {"name": "HSE06 supercell at one k-point, with the atoms held where r²SCAN left them after a search in PBEsol, and corrected for its size", "program": "VASP 6.6.1, with our DFT code for the band gap and the permittivities, our DFT code for the step to the valence-band top, and pydefect 0.10.1 for the correction", "known_error": "Hydrogen's levels were 0.09 eV from measured ones on average in eight semiconductors. Any check of this hybrid's levels against measurement, here or in the notes, used r²SCAN's step from the supercell's highest filled level to the valence-band top. None was repeated with the hybrid's own step, which is used here. That step is calculated in our DFT code, and is taken to be the same in VASP."}, "notes": ["Charges from +1 to −1 were calculated, in a supercell of 66 atoms whose images lie 11.5 Å apart. There, at one mean-value k-point, away from Γ, VASP relaxed 13 defect structures with PBEsol, and then, with r²SCAN, the best at each charge that the defect held. A relaxation stops, often at its first step in the second functional, once it is predicted to gain under 4 meV more in the first or 8 meV in the second, and that gain is counted. One that runs out of steps may have up to 50 meV left. The size correction (after Kumagai and Oba) uses a static permittivity of 32 to 49 by axis.", "Only its likeliest places were calculated, so a lower one may have been missed. Only the nearest neighbours are listed, so longer bonds may be left out."], "values": {"host_band_gap_eV": 0.83, "stable_charges": [1, -1], "transition_levels": [{"charges": "+1/-1", "above_valence_band_eV": 0.54, "below_conduction_band_eV": 0.28}]}, "structure": {"cell": {"a": 11.456, "c": 11.665}, "sites": [["Al", "36f", 0.0763, 0.2388, 0.4091], ["Ge", "12c", 0, 0, 0.1435], ["Ge", "18e", 0.3498, 0, 0.25]], "relaxed_in": "r²SCAN", "starting_structure": "a calculated one from the Materials Project"}, "ground_state": {"method": "r²SCAN", "program": "our DFT code", "energy_above_hull_meV_per_atom": 47, "magnetic_order": "none"}, "notes_on_the_results": {"notes": ["VASP then ran HSE06 on three of the defect's structures and on the perfect cell, with the atoms held. Those are the states that were stable in r²SCAN or might become so, and the hybrid hasn't tested any other charge. The valence-band top is the perfect cell's highest level, moved by HSE06's own step from its k-point to the true top, and the gap of 0.8 eV is HSE06's by our DFT code. The step from the perfect cell's highest filled level to the valence-band top is 0.34 eV, by two HSE06 runs in our DFT code on r²SCAN's structures: the perfect supercell at its one k-point, and the crystal's own cell on a k-mesh. Having only one k-point shifts that level, usually downwards through the exact exchange, and counting the step from it cancels that error.", "As the Fermi level rises through the gap, the defect's charge goes from +1 to −1. (+1/−1) lies 0.54 eV above the valence-band top and 0.28 eV below the conduction-band bottom. It takes more than one electron at once (negative U), and there the charge 0 lies 0.28 eV higher by a hydrogen-like estimate.", "Counting from the valence-band top, the study from r²SCAN's energies, in the same gap, has (+1/−1) at 0.56 eV.", "At a charge of +1, it has 1 Ge at 1.68 Å and 1 Al at 1.69 Å. At a charge of −1, it has 2 Al at 1.70 Å.", "The remaining notes are on the crystal's structure and ground state.", "At its size, the gap in r²SCAN is typically 20 to 40% too narrow, by our tests, and can be under half the real one."]}, "run_times": {"this_property": ["Our DFT code, r²SCAN single point (22 atoms, 3×3×3 k-mesh): 7 s on 4 vCPUs (AMD EPYC).", "Our DFT code, HSE06 single point with band energies (22 atoms, 54 k-points, bands at 6 k-points): 5.0 min on 16 vCPUs (AMD EPYC).", "Our DFT code, r²SCAN single point with band energies (22 atoms, 54 k-points, bands at 4 k-points): 11 s on 4 vCPUs (AMD EPYC).", "Our DFT code, r²SCAN DFPT Γ-point phonons, permittivity and Born charges with their ground state (22 atoms, 54 k-points, 250-point k-mesh for the density and further k-points of its own for the field's response): 2.5 min on 16 vCPUs (AMD EPYC).", "pydefect, finite-size charge corrections, 15 runs: 2 to 3 s each on 4 vCPUs (AMD EPYC), summing to 37 s.", "Our DFT code, HSE06 single point of the perfect supercell for the step to the valence-band top (66 atoms, 1 k-point): 9 s on 16 vCPUs (Intel Xeon).", "Our DFT code, HSE06 single point with band edges for the step to the valence-band top (22 atoms, 64 k-points): 14 s on 16 vCPUs (Intel Xeon).", "Its runs, timed or not, include those on the perfect crystal, and the semilocal search for the defect's structures."]}}